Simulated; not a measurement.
{"material": "amorphous Sb₂₇Se₇₃", "family": "infrared chalcogenide glasses", "design": {"base": "Se", "second": "Sb", "second_percent": 27, "third": null, "third_percent": 0, "fourth": null, "fourth_percent": 0}, "nominal_atomic_percent": {"Sb": 27.0, "Se": 73.0}, "method": "One cell of this glass. A learned potential (a NEP) made a melt of about 100 atoms at 1400 K. The DFT code then cooled it on r²SCAN+rVV10's own forces, from 1200 to 300 K at 14 K/ps under 0.3 GPa, at Γ, with large-core PAW datasets, a cutoff of 300 eV, a smearing of 0.15 eV, steps of 10 fs and a loose convergence of the electrons. It then relaxed the atoms and the volume at 0 K, with its usual datasets. One cell's values scatter about the glass's. The load was chosen to bring six trial glasses near their measured densities when a learned potential cooled them. So fast a quench leaves more disorder than a real glass has, and the composition may really crystallise or unmix. The DFT code calculated the cells in r²SCAN+rVV10 at Γ, without spin. A cell counts as relaxed if no force is over 0.15 eV/Å. A learned potential proposes how the ions follow a strain or a field, and directions in which it slides are pinned. That can leave one cell's modulus a fifth too high. The moduli are Voigt's averages, an upper bound. Neighbours are counted within 0.4 Å of the sum of their covalent radii but not across four-membered rings, and their means are over the atoms. The mean bond length averages each kind of bond's median. The formation energy is from the elements' crystals, in the same build and at the same cutoff but on their own k-meshes, with no correction. The electrons' responses are plain r²SCAN's. ε∞ and the Born charges are by perturbation theory, on a shifted 2×2×2 mesh. The spectrum is the DFT code's, of independent electrons on a 2×2×2 mesh, with the empty bands raised by HSE06's shift. Tauc's line is fitted where α is 100,000 to 400,000 per cm. The index is at 1550 nm, from that spectrum alone. The index leaves out the defects' absorption, below the Tauc gap or under 0.25 eV in r²SCAN. From that cut up to the foot of the range of Tauc's fit, or to 0.2 eV above the cut if that is higher, ε₂ is capped by a curve of Tauc's form, (1 − cut/E)², which is scaled to meet the spectrum there, so that ε₂ falls to zero with no step. That shape is a choice. The cut, and the share of ε₂ that the cap keeps, are the whole glass's. A nearly gapless cell's index can be a fifth from the others'. In plain r²SCAN this cell's gap is 1.17 eV at Γ, but 1.01 eV on the spectrum's mesh, so a gap at Γ overstates its band gap.", "check_against_measurements": "None of these values has been checked against measurements.", "atoms_in_the_cell": {"Sb": 28, "Se": 75}, "density_g_per_cm3": 4.785, "youngs_modulus_gpa": null, "mean_coordination": 2.33, "mean_bond_length_angstrom": 2.551, "formation_energy_ev_per_atom": -0.088, "static_dielectric_constant": 15.227, "refractive_index": 2.924, "tauc_gap_ev": 1.513, "bulk_modulus_gpa": null, "shear_modulus_gpa": null, "electronic_dielectric_constant": 8.74, "hse06_gap_between_levels_at_gamma_ev": 1.66, "failures": [], "structure_relaxed_by_dft": {"cubic_cell_side_angstrom": 14.795, "positions_angstrom": {"Sb": [[11.218, 3.793, 13.711], [11.924, 5.149, 2.58], [0.74, 10.062, 14.334], [7.684, 5.121, 3.664], [7.97, 12.595, 3.483], [5.916, 12.452, 7.983], [8.391, 3.418, 9.163], [2.699, 0.091, 13.703], [10.659, 9.417, 4.079], [4.668, 4.757, 6.586], [5.736, 1.042, 7.468], [0.015, 14.197, 8.781], [10.9, 7.296, 11.521], [0.593, 5.895, 12.039], [13.354, 6.713, 8.914], [8.787, 8.979, 8.152], [5.916, 1.28, 2.903], [14.628, 9.214, 3.015], [9.255, 7.593, 0.907], [0.392, 4.671, 5.953], [3.961, 11.495, 11.19], [4.903, 7.431, 14.463], [5.989, 8.802, 6.083], [11.703, 12.802, 2.6], [14.56, 2.689, 2.229], [12.175, 11.428, 7.658], [3.723, 11.282, 0.368], [13.131, 1.222, 11.484]], "Se": [[9.857, 14.307, 3.699], [0.786, 12.004, 5.925], [3.92, 8.516, 4.529], [4.544, 4.327, 9.197], [6.363, 0.69, 13.879], [11.259, 8.975, 7.418], [2.428, 6.195, 6.296], [10.816, 13.268, 13.203], [12.66, 11.309, 4.504], [4.56, 3.83, 0.578], [8.935, 7.074, 9.883], [8.649, 12.689, 13.991], [4.989, 10.069, 8.168], [5.467, 5.557, 12.783], [9.047, 4.997, 1.424], [12.591, 3.801, 11.485], [6.09, 14.3, 4.738], [13.072, 10.036, 13.293], [12.471, 12.113, 14.383], [7.978, 14.532, 0.53], [8.138, 2.494, 3.515], [3.517, 13.551, 7.886], [2.254, 3.914, 12.282], [12.722, 1.462, 6.487], [10.187, 9.588, 12.592], [14.109, 1.857, 13.832], [9.343, 1.333, 11.827], [7.285, 8.477, 14.328], [13.963, 12.632, 10.712], [9.732, 5.798, 5.174], [11.69, 12.079, 10.148], [7.404, 2.985, 6.834], [2.306, 3.582, 14.619], [0.316, 14.741, 14.762], [1.402, 9.514, 8.758], [3.823, 13.827, 0.994], [12.055, 2.456, 2.666], [2.854, 13.065, 5.66], [0.096, 11.444, 1.678], [4.771, 5.828, 1.796], [8.562, 11.304, 5.782], [13.587, 6.663, 6.326], [13.604, 14.765, 4.846], [0.709, 1.093, 4.126], [3.577, 2.008, 6.205], [7.597, 2.45, 12.907], [10.82, 3.943, 8.2], [1.133, 9.731, 6.442], [5.648, 10.344, 1.836], [5.921, 6.819, 7.723], [3.907, 2.661, 3.918], [2.221, 7.975, 12.109], [12.82, 5.437, 0.122], [9.5, 5.595, 12.902], [5.731, 7.445, 11.377], [3.662, 7.569, 10.271], [0.005, 5.135, 3.342], [8.101, 10.123, 11.648], [4.453, 10.731, 3.865], [1.992, 12.769, 12.332], [9.908, 10.936, 2.043], [0.916, 7.91, 0.961], [12.316, 8.248, 2.311], [4.149, 2.022, 9.358], [12.295, 14.754, 8.251], [5.448, 11.231, 13.282], [5.665, 13.282, 10.438], [0.844, 5.602, 9.476], [8.643, 0.861, 9.618], [8.194, 8.119, 3.229], [14.039, 9.197, 9.58], [10.638, 3.71, 5.888], [8.769, 11.172, 9.626], [0.548, 1.49, 10.209], [9.962, 12.768, 6.983]]}}, "notes_on_the_results": {"why_null": "Values of youngs_modulus_gpa, bulk_modulus_gpa and shear_modulus_gpa that aren't known to be sound are left out."}, "run_times": ["melt and quench on a learned NEP in LAMMPS, and an anneal on PET-MAD-S 1.6, of which only 4 hot melts are used here, 6 runs (97 to 103 atoms): 683 to 880 s each on 4 vCPUs (Intel Xeon).", "r²SCAN+rVV10 dynamics in the DFT code, for one of a quench's four stages, 16 runs (97 to 103 atoms): 2,332 to 11,401 s each on 16 vCPUs (AMD EPYC, Intel Xeon).", "r²SCAN+rVV10 relaxation, 4 runs (97 to 103 atoms): 112 to 478 s each on 8 vCPUs (AMD EPYC, Intel Xeon).", "r²SCAN+rVV10 elastic constants in the DFT code, with the ions' moves proposed by the learned potential PET-MAD-S 1.6, 4 runs (97 to 103 atoms): 311 to 478 s each on 16 vCPUs (Intel Xeon).", "r²SCAN optical spectrum and HSE06 levels in the DFT code, 4 runs (97 to 103 atoms): 157 to 425 s each on 16 vCPUs (AMD EPYC, Intel Xeon).", "r²SCAN response to a field in the DFT code, 4 runs (97 to 103 atoms): 343 to 728 s each on 16 vCPUs (AMD EPYC, Intel Xeon).", "r²SCAN+rVV10 force constants in the DFT code, along moves proposed by the learned potential PET-MAD-S 1.6, 4 runs (97 to 103 atoms): 193 to 362 s each on 16 vCPUs (AMD EPYC, Intel Xeon)."]}